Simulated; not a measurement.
{"formula": "Ba3P4O13", "space_group": "P1", "property": "spin–orbit splittings at the band edges", "method": {"name": "r²SCAN with spin–orbit coupling", "program": "dft", "known_error": "In our tests on 11 semiconductors with no atom heavier than tellurium, r²SCAN's split-off energies were typically 5% under the measured ones (in Carrier and Wei, arXiv:cond-mat/0403409), while its gaps are usually too narrow, and its spin splittings have had only one test against measurement (Sakano et al., arXiv:1205.3005)."}, "notes": ["The bands, and so the gap, were made self-consistent with spin–orbit coupling, with no atom moved.", "Coordinates of k are in the reciprocal axes of the conventional cell.", "The remaining notes are on the crystal's structure and ground state.", "The gap in r²SCAN is typically 20 to 30% too narrow, by our tests."], "values": {"r²SCAN_gap_without_the_coupling_eV": 6.03, "r²SCAN_gap_with_the_coupling_eV": 6.03, "valence_top_at": "near k = (0.08, −0.25, 0.08)", "conduction_bottom_at": "Γ", "valence_spin_splitting_meV": 3, "conduction_spin_splitting_meV": 0, "conduction_spin_splitting_coefficient_α_eV_Å": "under 0.05"}, "structure": {"cell": {"a": 5.707, "b": 7.271, "c": 8.041, "alpha": 83.44, "beta": 75.96, "gamma": 70.61}, "sites": [["Ba", "1a", 0, 0, 0], ["Ba", "1a", 0.2882, 0.1737, 0.4493], ["Ba", "1a", 0.6488, 0.5931, 0.2227], ["P", "1a", 0.3073, 0.3934, 0.038], ["P", "1a", 0.6312, 0.7955, 0.762], ["P", "1a", 0.6443, 0.3769, 0.6998], ["P", "1a", 0.9709, 0.7796, 0.4226], ["O", "1a", 0.0354, 0.5618, 0.413], ["O", "1a", 0.1009, 0.2981, 0.1056], ["O", "1a", 0.1913, 0.8606, 0.3614], ["O", "1a", 0.2145, 0.6129, 0.0457], ["O", "1a", 0.3893, 0.9093, 0.7082], ["O", "1a", 0.4036, 0.3445, 0.8337], ["O", "1a", 0.5375, 0.2961, 0.1185], ["O", "1a", 0.5802, 0.4002, 0.5276], ["O", "1a", 0.6516, 0.8365, 0.9357], ["O", "1a", 0.6738, 0.5669, 0.7627], ["O", "1a", 0.7497, 0.8933, 0.3371], ["O", "1a", 0.871, 0.8255, 0.6281], ["O", "1a", 0.8818, 0.2176, 0.7213]], "relaxed_in": "r²SCAN", "starting_structure": "a calculated one from the Materials Project"}, "ground_state": {"method": "r²SCAN", "program": "dft", "energy_above_hull_meV_per_atom": 2, "magnetic_order": "none"}, "notes_on_the_results": {"notes": ["Without the coupling, neither edge is a threefold level that lies clear of the other bands, so no split-off energy is given.", "Spins at the valence edge: the band's two branches lie 2.9 meV apart. The edge is a valley away from the k-points at which time reversal makes them meet, so it has no linear coefficient.", "Spins at the conduction edge: the band's two branches lie within 1 meV of each other. Near Γ they have no splitting that is linear in k, or one with a coefficient under 0.05 eV Å. The fit gives about 0.005, which is too small to be resolved here."]}, "run_times": {"this_property": ["r²SCAN+SOC single point with band energies (20 atoms, 36 k-points, with a search for the band edges over many further k-points): 72 s on 16 vCPUs (AMD EPYC)."]}}